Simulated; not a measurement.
{"formula": "Ti6CoAs2", "space_group": "P-62m", "property": "Bader charges", "method": {"name": "r²SCAN, with Bader's analysis of the density", "program": "our DFT code", "known_error": "In our tests on over 100 crystals, our DFT code's and VASP's mean charges of an element differed by 0.01 e in the median, and by about 0.3 e at most, in perchlorates, where our DFT code's match a calculation with all the electrons."}, "notes": ["A Bader charge is not an oxidation state: in a salt it's usually smaller, and in an alloy it also counts how the atoms share the space.", "Our own script averages the atoms' charges, and gives any maximum of the density on a bond between two like atoms of a non-metal or metalloid to those atoms.", "Electrons between the atoms, as in an electride, count as an atom's unless the density has a maximum there.", "The remaining notes are on the crystal's structure and ground state.", "r²SCAN puts the magnetic metals Cr, Fe and Co too low in energy beside many of their compounds, so one that has been made can seem unstable, most of all where that element is among its competing phases."], "caution": "The crystal's structure or ground state is in some doubt; see the notes after the results.", "values": {"mean_charges_e": {"Ti": 1.04, "Co": -2.38, "As": -1.93}, "mean_basin_volumes_Å3": {"Ti": 11.9, "Co": 20.9, "As": 23.4}}, "structure": {"cell": {"a": 6.958, "c": 3.322}, "sites": [["Ti", "3f", 0.4089, 0, 0], ["Ti", "3g", 0.752, 0, 0.5], ["Co", "1a", 0, 0, 0], ["As", "2d", "1/3", "2/3", 0.5]], "relaxed_in": "r²SCAN", "starting_structure": "a calculated one, made by putting other elements into a structure from the Materials Project or the Crystallography Open Database and relaxing it with the learned potential PET-OMat"}, "ground_state": {"method": "r²SCAN", "program": "our DFT code", "energy_above_hull_meV_per_atom": 13, "magnetic_order": "antiferromagnetic"}, "notes_on_the_results": {"notes": ["The remaining notes are on the crystal's structure and ground state.", "DFT often gives a metal weak moments that the real one lacks, so this one's may not be real."]}, "run_times": {"this_property": ["Our DFT code, r²SCAN single point with Bader charges (18 atoms, 512 k-points, spin-polarised): 2.6 min on 16 vCPUs (AMD EPYC)."]}}